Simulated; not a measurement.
{"formula": "Mn3Fe2Ti(PO4)6", "space_group": "P1", "property": "band gap", "method": {"name": "HSE06, without phonons or spin–orbit coupling", "program": "dft", "known_error": "In our tests on 44 magnetic insulators of 3d metals, HSE06 missed the measured gap, mostly an edge of absorption, by 0.7 eV on average, and was usually too wide."}, "notes": ["The least direct gap is taken within one spin.", "HSE06's band edges were sought on its k-mesh, at points where the ground state's bands lie at or near their edges, and where its own levels pointed to a narrower gap. So a place that symmetry doesn't fix is usually taken from those bands, and is only rough.", "HSE06 can hold up moments and open a false gap in a compound that is really a metal, as many with one d electron or a mixed valence are.", "Coordinates of k are in the reciprocal axes of the conventional cell.", "The remaining notes are on the crystal's structure and ground state.", "r²SCAN+U can choose the wrong magnetic order, or give one to a crystal that really has none.", "With a U, an order of the d orbitals can distort a crystal far more than it really does."], "caution": "The crystal's structure or ground state is in some doubt; see the notes after the results.", "structure": {"cell": {"a": 8.26, "b": 8.45, "c": 8.547, "alpha": 119.59, "beta": 118.65, "gamma": 90.03}, "sites": [["Mn", "1a", 0, 0, 0], ["Mn", "1a", 0.1453, 0.7113, 0.4228], ["Mn", "1a", 0.6409, 0.2084, 0.414], ["Fe", "1a", 0.0731, 0.3537, 0.7048], ["Fe", "1a", 0.5725, 0.8546, 0.7066], ["Ti", "1a", 0.504, 0.4947, 0.9942], ["P", "1a", 0.3163, 0.0953, 0.9054], ["P", "1a", 0.3195, 0.3983, 0.501], ["P", "1a", 0.3185, 0.8142, 0.207], ["P", "1a", 0.8125, 0.5974, 0.4882], ["P", "1a", 0.8262, 0.8973, 0.2127], ["P", "1a", 0.842, 0.3207, 0.9301], ["O", "1a", 0.0043, 0.67, 0.5231], ["O", "1a", 0.0103, 0.8579, 0.3335], ["O", "1a", 0.0136, 0.4803, 0.1535], ["O", "1a", 0.1291, 0.0383, 0.8833], ["O", "1a", 0.1347, 0.846, 0.078], ["O", "1a", 0.1382, 0.2441, 0.2992], ["O", "1a", 0.3058, 0.2624, 0.8739], ["O", "1a", 0.3111, 0.4301, 0.6929], ["O", "1a", 0.3118, 0.6167, 0.0404], ["O", "1a", 0.3304, 0.9309, 0.7183], ["O", "1a", 0.3309, 0.7952, 0.385], ["O", "1a", 0.335, 0.5961, 0.5267], ["O", "1a", 0.4992, 0.1442, 0.1083], ["O", "1a", 0.5029, 0.9745, 0.3332], ["O", "1a", 0.5083, 0.3635, 0.5252], ["O", "1a", 0.6425, 0.5219, 0.2586], ["O", "1a", 0.6451, 0.7384, 0.1024], ["O", "1a", 0.6508, 0.3636, 0.8932], ["O", "1a", 0.7719, 0.7525, 0.6448], ["O", "1a", 0.8058, 0.9062, 0.0283], ["O", "1a", 0.8127, 0.1253, 0.9028], ["O", "1a", 0.8345, 0.4328, 0.5217], ["O", "1a", 0.8392, 0.0923, 0.3873], ["O", "1a", 0.8748, 0.3054, 0.7632]], "relaxed_in": "r²SCAN+U (U = 1.7 eV on Mn, 2.5 eV on Fe and 1.4 eV on Ti)", "starting_structure": "a calculated one from the Alexandria database"}, "values": {"band_gap_eV": 1.21, "gap_type": "between opposite spins", "valence_top_at": "Γ", "conduction_bottom_at": "zone-boundary point k = (0, 0, 0.5)", "least_direct_gap_eV": 2.24, "least_direct_gap_at": "near k = (0, 0.1, −0.22)", "sizes_of_the_largest_moments_within_atomic_spheres_μB": {"Fe": 3.47, "Mn": 3.31}}, "ground_state": {"method": "r²SCAN+U", "program": "dft", "energy_above_hull_meV_per_atom": 66, "band_gap_eV": 0.55, "magnetic_order": "ferrimagnetic", "kind_of_order_is_decided_in_this_method": false}, "notes_on_the_results": {"notes": ["The valence top is in the minority spin, and the conduction bottom in the other.", "The remaining notes are on the crystal's structure and ground state.", "The crystal's relaxation began in space group R3 with 36 atoms in the primitive cell, and didn't keep that symmetry.", "The magnetic order is undecided, since the lowest states are too close to rank with confidence."]}, "run_times": {"this_property": ["HSE06 single point with band energies (36 atoms, 3×3×3 k-mesh, bands at 10 k-points, spin-polarised): 2.3 min on 32 vCPUs (AMD EPYC)."]}}